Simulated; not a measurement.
{"formula": "Rb2GdErS4", "space_group": "P-3m1", "property": "band gap", "method": {"name": "HSE06, without phonons or spin–orbit coupling", "program": "our DFT code", "known_error": "In our tests on six semiconductors with 4f electrons in the core, HSE06's gap was narrower than the measured one, mostly an edge of absorption, by 0.35 eV on average and by up to 0.6."}, "notes": ["Whether the gap is direct is judged in the zone of the magnetic cell, which is twice as large as the crystal's primitive cell and folds its bands.", "Real 4f levels can lie within the gap, and absorb light below it.", "HSE06 with spin–orbit coupling isn't set up here for magnets.", "The remaining notes are on the crystal's structure and ground state.", "Er is calculated as trivalent, with its 4f electrons held in the core, so their moment and levels are left out. Its PAW file is pslibrary's, regenerated with an added f projector that was set by agreement with VASP.", "r²SCAN+rVV10 can choose the wrong magnetic order, or give one to a crystal that really has none."], "structure": {"cell": {"a": 4.039, "c": 15.234}, "sites": [["Rb", "2d", "1/3", "2/3", 0.2519], ["Gd", "1a", 0, 0, 0], ["Er", "1b", 0, 0, 0.5], ["S", "2d", "1/3", "2/3", 0.5948], ["S", "2d", "1/3", "2/3", 0.9009]], "relaxed_in": "r²SCAN+rVV10", "starting_structure": "a calculated one from the Open Quantum Materials Database"}, "values": {"band_gap_eV": 3.25, "gap_type": "direct", "least_direct_gap_eV": 3.25, "band_gap_with_spin_orbit_eV": null}, "ground_state": {"method": "r²SCAN+rVV10", "program": "our DFT code", "energy_above_hull_meV_per_atom": 3, "band_gap_eV": 2.67, "magnetic_order_without_the_4f_moments_of_Er": "antiferromagnetic"}, "run_times": {"this_property": ["Our DFT code, HSE06 single point with band energies (16 atoms, 15 k-points, bands at 4 k-points, spin-polarised): 4.4 min on 16 vCPUs (Intel Xeon)."]}}